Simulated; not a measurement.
{"formula": "NdTeCl", "space_group": "P4/nmm", "property": "band gap", "method": {"name": "HSE06, without phonons or spin–orbit coupling, but for the values that name the coupling", "program": "our DFT code", "known_error": "In our tests on six semiconductors with 4f electrons in the core, HSE06's gap was narrower than the measured one, mostly an edge of absorption, by 0.35 eV on average and by up to 0.6."}, "notes": ["Real 4f levels can lie within the gap, and absorb light below it.", "The remaining notes are on the crystal's structure and ground state.", "Nd is calculated as trivalent, with its 4f electrons held in the core, so their moment and levels are left out. Its PAW file is pslibrary's, regenerated with an added f projector that was set by agreement with VASP.", "The ground state's values with spin–orbit coupling are our DFT code's without it, plus the changes that VASP finds in r²SCAN, since our DFT code can't add it with our PAW files that hold 4f electrons in the core."], "caution": "The crystal's structure or ground state is in some doubt; see the notes after the results.", "structure": {"origin_choice": 2, "cell": {"a": 4.453, "c": 8.188}, "sites": [["Nd", "2c", 0.25, 0.25, 0.2393], ["Te", "2c", 0.25, 0.25, 0.6357], ["Cl", "2a", 0.75, 0.25, 0]], "relaxed_in": "r²SCAN+rVV10", "starting_structure": "a calculated one from the Materials Project"}, "values": {"band_gap_eV": 1.0, "gap_type": "direct", "valence_top_at": "Γ", "conduction_bottom_at": "Γ", "least_direct_gap_eV": 1.0, "band_gap_with_spin_orbit_eV": 0.69, "least_direct_gap_with_spin_orbit_eV": 0.69}, "ground_state": {"method": "r²SCAN+rVV10", "program": "our DFT code", "energy_above_hull_meV_per_atom": 0, "band_gap_eV": 0.72, "band_gap_with_spin_orbit_eV": 0.41, "magnetic_order_without_4f_moments": "none"}, "repeats": [{"of": "relaxation and ground state", "report": ["VASP relaxed NdTeCl again in r²SCAN+rVV10, from our DFT code's structure but with its own starting spins, with VASP's own PAW files and energies of the elements. Our DFT code's values are in brackets.", "It has space group P4/nmm, with a = 4.458 Å (4.453 Å), c = 8.195 Å (8.188 Å), and no atom shifted by more than 0.003 Å within the cell.", "Formation energy: −2.219 eV per atom (−2.221).", "Volume: 27.15 Å³ per atom (27.06).", "Gap in HSE06: 0.94 eV (1.00).", "Gap in r²SCAN+rVV10: 0.72 eV (0.72).", "For the gap, VASP ran HSE06 on a coarse k-mesh. Its gap is corrected by the change in our DFT code's from that mesh to the ground state's, which is under 0.01 eV.", "VASP holds the 4f electrons of Nd in the core too. The f projector that our DFT code uses there was set by agreement with VASP, so this repeat isn't wholly independent."], "run_times": {"this_calculation": ["The learned potential PET-OMat, finite-difference Hessian to precondition DFT's relaxation (6 atoms): 9 s on 4 vCPUs (Intel Xeon).", "Our DFT code, HSE06 single point with band energies (6 atoms, 18 k-points, bands at 1 k-point): 11 s on 16 vCPUs (AMD EPYC)."]}}], "notes_on_the_results": {"notes": ["The gap with spin–orbit coupling is HSE06's, less the 0.31 eV that the coupling takes from the gap in VASP's r²SCAN on this structure. That is only an estimate, and may be too wide, since VASP's band edges weren't searched for. The least direct gap with it is estimated in the same way. The coupling can't be added in our DFT code, since our PAW files with 4f electrons in the core are only scalar-relativistic.", "The remaining notes are on the crystal's structure and ground state.", "The ground state's band edges weren't searched for again with spin–orbit coupling, so its gap with that may be too wide."]}, "run_times": {"this_property": ["Our DFT code, HSE06 single point with band energies (6 atoms, 108 k-points, bands at 1 k-point): 42 s on 16 vCPUs (AMD EPYC)."]}}